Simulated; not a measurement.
{"formula": "NaTl2Cu2F6", "space_group": "C2/m", "property": "magnetic ground state among collinear orders", "method": {"name": "r²SCAN", "program": "dft", "known_error": "On oxides and halides that come out as metals without a U in our tests, it told rightly whether a magnet has a net moment or is an antiferromagnet in 25 of 44, and gave moments to 32 of 38 that have no magnetic order. Its competing phases and elements may have used any of our builds. Put on one zero, their energies agreed within 0.13 meV per atom in nine of ten, but about one magnetic run in fifty ended in another state."}, "notes": ["The moments are spins alone, and a site's is that within a sphere whose radius is about 0.4 of its atom's shortest bond.", "A label such as F2 counts that element's sites, in the structure's order.", "The values with spin–orbit coupling rest on a further run, with no atom moved and the spins started along c. All the others leave it out.", "Without a U, r²SCAN can turn an insulating oxide or halide with moments into a metal.", "r²SCAN can give a metal moments that are too large, or that the real one lacks, and can choose the wrong order."], "caution": "Some of these results are doubtful; see the notes after them.", "values": {"magnetic_order": "ferromagnetic", "kind_of_order_is_decided_in_this_method": false, "net_moment_μB_per_formula_unit": 1.0, "magnetisation_T": 0.066, "site_moments_μB": {"Cu": 0.4, "F2": 0.03}, "spin_polarisation_at_fermi_level_percent": -100, "whole_band_gap_of_the_insulating_spin_eV": 3.17, "with_spin_orbit": {"sizes_of_spin_moments_μB": {"Cu": 0.4}, "net_spin_moment_μB_per_formula_unit": 1.0}, "without_it_on_the_same_k_points": {"sizes_of_spin_moments_μB": {"Cu": 0.4}, "net_spin_moment_μB_per_formula_unit": 1.0}, "list_of_orders": [{"order": "parallel spins", "energy_meV_per_magnetic_atom": 0}, {"order": "spins opposed in none of the Cu–Cu pairs at 2.61 Å, all at 4.47 Å and all at 4.53 Å", "energy_meV_per_magnetic_atom": 0.9}, {"order": "spins opposed in all of the Cu–Cu pairs at 2.61 Å, all at 4.47 Å and all at 4.53 Å", "energy_meV_per_magnetic_atom": 2.3}, {"order": "spins opposed in all of the Cu–Cu pairs at 2.61 Å, none at 4.47 Å and none at 4.53 Å", "energy_meV_per_magnetic_atom": 3.0}]}, "structure": {"cell": {"a": 11.068, "b": 5.975, "c": 6.321, "beta": 122.52}, "sites": [["Na", "2a", 0, 0, 0], ["Tl", "4i", 0.2332, 0, 0.6668], ["Cu", "4i", 0.415, 0, 0.2556], ["F", "4i", 0.2396, 0, 0.2276], ["F", "8j", 0.0394, 0.2658, 0.2856]], "relaxed_in": "r²SCAN", "starting_structure": "a calculated one from the Alexandria database"}, "ground_state": {"method": "r²SCAN", "program": "dft", "energy_above_hull_meV_per_atom": 132}, "notes_on_the_results": {"notes": ["By their coarse meshes of k-points, the list's energies can be several meV off.", "The polarisation is averaged over about 0.1 eV, and is negative since it favours the minority spin.", "The magnetic order is undecided, since the lowest states are too close to rank with confidence. One of them has opposed spins and no net moment, and the values are for another.", "This is the lowest state found from 13 collinear starts. The list's distances and energies, per Cu, are from rougher runs with fewer k-points, on the structure relaxed from parallel spins. With the full k-points, and relaxed only where that promised a gain, the best other state lies 0.9 meV per Cu higher. The list leaves out further states, from +3.6 up.", "The ground state's Fermi level lies less than 0.1 eV above a gap of about 0.6 eV, with 1 electron between them for every 11 atoms, and less than 0.1 eV below a gap of about 2.1 eV, with 1 hole between them for every 11 atoms. It is a half-metal, with its gap in the majority spin."]}}